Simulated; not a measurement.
{"formula": "ZnGa2Te2S2", "space_group": "P1", "property": "dielectric response", "method": {"name": "r²SCAN perturbation theory for the field, and r²SCAN+rVV10 finite displacements for the vibrations, at 0 K", "program": "dft", "known_error": "In our tests against measurements, in r²SCAN, electronic permittivities of main-group and closed-shell compounds were typically 4% too high (65 crystals), and static ones under 20 were 4% off (85, mostly measured at room temperature)."}, "notes": ["The indices and the reflectance, at normal incidence, hold well below the gap and above the vibrations, and the polarisability is by Clausius and Mossotti's relation. A single permittivity is a mean over directions, and the single index and the reflectance follow from the mean electronic permittivity. The principal indices are listed lowest first, and the birefringence is their spread.", "Tensors have x along a and y in the plane of a and b, and a Born tensor is that of the atom at its site's listed position, with a row for each direction of the field. An element's sites are numbered in the structure's order.", "The listed frequencies are harmonic, at Γ and transverse, with each degenerate set given once. Stability away from Γ wasn't calculated.", "The static permittivity is for a cell that keeps its shape, so it leaves out any part from a piezoelectric strain.", "The values leave out spin–orbit coupling.", "The remaining notes are on the crystal's structure and ground state.", "The gap in r²SCAN+rVV10 is typically 20 to 30% too narrow, by our tests."], "structure": {"cell": {"a": 5.531, "b": 5.727, "c": 6.741, "alpha": 113.03, "beta": 113.61, "gamma": 90.2}, "sites": [["Zn", "1a", 0, 0, 0], ["Ga", "1a", 0.2795, 0.7742, 0.4919], ["Ga", "1a", 0.4944, 0.5486, 0.9857], ["Te", "1a", 0.092, 0.1563, 0.7146], ["Te", "1a", 0.864, 0.3994, 0.2704], ["S", "1a", 0.3802, 0.8897, 0.2371], ["S", "1a", 0.6279, 0.6567, 0.7453]], "relaxed_in": "r²SCAN+rVV10", "starting_structure": "a calculated one from the Open Quantum Materials Database"}, "values": {"static_permittivity": 10.5, "electronic_permittivity": 7.41, "ionic_permittivity": 3.09, "refractive_index": 2.72, "principal_refractive_indices": [2.633, 2.704, 2.824], "birefringence": 0.191, "reflectance_below_the_gap": 0.214, "electronic_polarisability_Å3_per_formula_unit": 28.7, "static_permittivity_tensor": [[9.76, -0.08, 0.19], [-0.08, 10.5, 0.1], [0.19, 0.1, 11.2]], "electronic_permittivity_tensor": [[6.94, -0.05, 0.09], [-0.05, 7.52, -0.31], [0.09, -0.31, 7.75]], "born_charges_e": [{"site": "Zn", "mean": 2.06, "tensor": [[2.08, 0.28, 0], [-0.27, 2.25, -0.02], [-0.19, 0, 1.84]]}, {"site": "Ga1", "mean": 2.66, "tensor": [[2.45, 0.17, -0.03], [-0.24, 2.41, -0.04], [0.08, 0.12, 3.12]]}, {"site": "Ga2", "mean": 2.63, "tensor": [[2.6, -0.49, 0.02], [0.49, 2.73, -0.01], [0.22, 0.09, 2.56]]}, {"site": "Te1", "mean": -1.42, "tensor": [[-1.18, -0.34, 0.11], [-0.44, -1.61, -0.31], [0.25, -0.31, -1.47]]}, {"site": "Te2", "mean": -1.27, "tensor": [[-1.44, 0.33, -0.21], [0.43, -1.14, -0.55], [-0.36, -0.7, -1.22]]}, {"site": "S1", "mean": -2.32, "tensor": [[-2.36, 0.38, 0.69], [0.44, -2.18, 0.26], [0.44, 0.23, -2.43]]}, {"site": "S2", "mean": -2.34, "tensor": [[-2.15, -0.33, -0.57], [-0.41, -2.44, 0.67], [-0.44, 0.57, -2.41]]}], "infrared_active_frequencies_cm-1": [75, 80, 91, 103, 104, 142, 157, 173, 182, 191, 202, 219, 235, 256, 304, 317, 327, 333], "permittivity_that_each_adds": [0.05, 0.11, 0.01, 0.02, 0.02, 0.37, 0.06, 0.17, 0.2, 0.08, 0.34, 0.1, 0.09, 0.23, 0.38, 0.4, 0.16, 0.27], "other_optical_frequencies_cm-1": [], "highest_polar_longitudinal_frequency_cm-1": 362}, "ground_state": {"method": "r²SCAN+rVV10", "program": "dft", "energy_above_hull_meV_per_atom": 38, "magnetic_order": "none"}, "notes_on_the_results": {"notes": ["Of the 3.09 that the ions add to the mean permittivity, 0.40 comes from the vibration at 317 cm⁻¹ (kinetic energy 79% S and 19% Ga), 0.38 from that at 304 cm⁻¹ (80% S and 17% Ga) and 0.37 from that at 142 cm⁻¹ (44% Ga, 37% S and 11% Te). The lowest vibration that adds 0.1 or more is at 80 cm⁻¹ (49% Te, 22% Ga and 21% Zn), and adds 0.11. The polar vibrations' mean frequency, weighted by what each adds and taken over inverse squares, is 189 cm⁻¹. That leaves out those under 80 cm⁻¹, which together add only 0.05.", "The lowest optical vibration's kinetic energy is 61% Te, 17% Ga and 17% Zn, and the highest one's 79% S and 20% Ga."]}, "run_times": {"this_property": ["r²SCAN+rVV10 finite-difference Γ-point phonons with their ground state (7 atoms, 96 k-points): 2.6 min on 16 vCPUs (Intel Xeon).", "r²SCAN DFPT permittivity and Born charges with their ground state (7 atoms, 96 k-points, further k-points of its own for the field's response): 65 s on 16 vCPUs (Intel Xeon).", "Together these used 59 vCPU-minutes."]}}